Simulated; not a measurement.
{"formula": "SrPd2F6", "space_group": "C2/m", "property": "refractive index and optical absorption", "method": {"name": "r²SCAN+rVV10 by independent particles, moved to HSE06's gap, without excitons, local fields, phonons or spin–orbit coupling", "program": "dft", "known_error": "In our tests on 54 crystals with direct gaps over 1.2 eV, it missed the refractive index measured below the gap by 3% on average, while Abbe numbers were about a quarter too high, and absorption near the edge was often only half the measured."}, "notes": ["The onsets share the error of HSE06's gap. We have no test on such crystals, and in our tests on nine compounds of Pd, Pt or Ir without moments, none an oxide, fluoride or chloride, HSE06 missed the measured gap by 0.3 eV on average, either way."], "caution": "Some of these results are doubtful; see the notes after them.", "values": {"refractive_index_at_long_wavelengths": 1.81, "electronic_permittivity": 3.28, "refractive_index_at_589_nm": 1.95, "refractive_index_at_589_nm_by_polarisation": {"at 14° from c": 1.65, "at 18° from a": 1.77, "along b": 2.36}, "birefringence_at_long_wavelengths": 0.489, "birefringence_at_589_nm": 0.713, "abbe_number": null, "onset_of_direct_absorption_at_1_per_μm_eV": 2.77, "onset_above_band_gap_eV": 0.39, "onset_of_direct_absorption_at_10_per_μm_eV": 2.94, "direct_absorption_at_589_nm_per_μm": 0, "efficiency_of_an_ideal_solar_cell_0.5_μm_thick_by_direct_absorption_percent": 6.7}, "structure": {"cell": {"a": 12.761, "b": 4.03, "c": 5.48, "beta": 94.3}, "sites": [["Sr", "2a", 0, 0, 0], ["Pd", "4i", 0.2814, 0, 0.738], ["F", "4i", 0.1292, 0, 0.7015], ["F", "4i", 0.2056, 0, 0.216], ["F", "4i", 0.4358, 0, 0.781]], "relaxed_in": "r²SCAN+rVV10", "starting_structure": "a calculated one from the Alexandria database"}, "ground_state": {"method": "r²SCAN+rVV10", "program": "dft", "energy_above_hull_meV_per_atom": 137, "magnetic_order": "none"}, "notes_on_the_results": {"notes": ["Every transition is moved up by 1.83 eV, which makes the least direct gap 2.68 eV, as in HSE06. The band gap in HSE06 is 2.38 eV, and without phonons nothing is absorbed between the two.", "The transition across r²SCAN+rVV10's least direct gap, at Γ, is forbidden or nearly so: its Kane energy 2|p|²/m is under 0.01 eV. No transition at that point up to 3.0 eV higher has a mean Kane energy of 1 eV.", "Some polarisation reaches 1 per μm at 2.71 eV, and at 3.16 eV all of them do, a spread of 0.45 eV. The first polarisation lies at 30° from c and the last along a, 65° apart.", "Up to 10 eV, the mean ε₂, smoothed by 0.1 eV, has peaks of 4.3 at 3.3 eV, 1.4 at 4.9 eV and 3.5 at 8.2 eV.", "The mean index rises by 0.1942 from 656 to 486 nm, for an Abbe number of 4.9, which doesn't count, since the crystal absorbs at or near those wavelengths.", "Sunlight (AM1.5G) offers 7.7 mA/cm² above the band gap of 2.38 eV, of which a film 500 nm thick on a mirror, with no reflection at its front, absorbs 3.5 by direct transitions. With only the radiative loss of a perfect absorber with that gap, a film's efficiency would be 6.7%. With so indirect a gap a real film also absorbs with a phonon's help, as silicon does, and could be far more efficient. That is as uncertain as the absorption near the edge.", "The shift exceeds the gap that it corrects, so the strength of the absorption near the edge is uncertain. Local fields would lower the index and the absorption most for light polarised perpendicular to its layers. In our tests on four layered semiconductors, that index less the one within the layers was 0.2 to 0.6 too high, so a large birefringence may be half the real one, and a small one many times too small or of the wrong sign.", "Spin–orbit coupling, which is left out, narrows the band gap by 0.07 eV, and may move the onsets by as much.", "The remaining notes are on the crystal's structure and ground state.", "In our tests on compounds of Rh, Ir, Pd, Pt or Au with oxygen or a halogen, so narrow a gap in r²SCAN+rVV10 was typically 45 to 65% narrower than HSE06's, which may itself be too wide."]}, "run_times": {"this_property": ["HSE06 single point with band energies (9 atoms, 135 k-points, bands at 6 k-points): 18 s on 16 vCPUs (AMD EPYC).", "r²SCAN+rVV10 single point with independent-particle optics (9 atoms, 240 k-points, 120-point k-mesh for the optics, 89 bands, k·p interpolation between the k-points): 46 s on 4 vCPUs (AMD EPYC).", "r²SCAN+rVV10 single point with independent-particle optics (9 atoms, 240 k-points, 1 k-point for the optics, 28 empty bands): 25 s on 4 vCPUs (AMD EPYC).", "Together these used 9.5 vCPU-minutes."]}}